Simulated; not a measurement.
{"formula": "Li4AgCrCl8", "space_group": "Cmmm", "property": "band gap", "method": {"name": "HSE06, without phonons or spin–orbit coupling", "program": "dft", "known_error": "In our tests on 44 magnetic insulators of 3d metals, HSE06 missed the measured gap, mostly an edge of absorption, by 0.7 eV on average, and was usually too wide."}, "notes": ["The least direct gap is taken within one spin.", "Excitations within a partly filled d shell can absorb light far below this gap.", "Coordinates of k are in the reciprocal axes of the conventional cell.", "The remaining notes are on the crystal's structure and ground state.", "r²SCAN+U can choose the wrong magnetic order, or give one to a crystal that really has none."], "caution": "The crystal's structure or ground state is in some doubt; see the notes after the results.", "structure": {"cell": {"a": 7.227, "b": 10.198, "c": 7.522}, "sites": [["Li", "8m", 0.25, 0.25, 0.2329], ["Ag", "2a", 0, 0, 0], ["Cr", "2d", 0, 0, 0.5], ["Cl", "4i", 0, 0.2655, 0], ["Cl", "4j", 0, 0.2317, 0.5], ["Cl", "8o", 0.2361, 0, 0.2823]], "relaxed_in": "r²SCAN+U (U = 1 eV on Cr)", "starting_structure": "a calculated one, made by putting other elements into a structure from the Materials Project or the Crystallography Open Database and relaxing it with the learned potential PET-OMat"}, "values": {"band_gap_eV": 2.95, "gap_type": "between opposite spins", "valence_top_at": "Γ", "conduction_bottom_at": "zone-boundary point k = (0.5, 0.5, 0.5)", "least_direct_gap_eV": 3.01, "least_direct_gap_at": "zone-boundary point k = (0.5, 0.5, 0.5)", "sizes_of_the_largest_moments_within_atomic_spheres_μB": {"Cr": 2.78}}, "ground_state": {"method": "r²SCAN+U", "program": "dft", "energy_above_hull_meV_per_atom": 15, "band_gap_eV": 1.72, "magnetic_order": "ferromagnetic", "kind_of_order_is_decided_in_this_method": false}, "notes_on_the_results": {"notes": ["The valence top is in the minority spin, and the conduction bottom in the other.", "The remaining notes are on the crystal's structure and ground state.", "The magnetic order is undecided, since the lowest states are too close to rank with confidence."]}, "run_times": {"this_property": ["HSE06 single point with band energies (14 atoms, 36 k-points, bands at 5 k-points, spin-polarised): 34 s on 16 vCPUs (Intel Xeon)."]}}